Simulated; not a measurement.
{"formula": "BaSnS2", "space_group": "Pnma", "property": "band gap", "method": {"name": "HSE06, without phonons or spin–orbit coupling, but for the values that name the coupling", "program": "dft", "known_error": "In our tests on 150 semiconductors to which it gave 1 to 4 eV, HSE06 missed the measured gap by 0.3 eV on average, and was up to about 1 eV too narrow in ionic ones."}, "notes": ["The change that spin–orbit coupling makes to the gap is from HSE06 made self-consistent with it.", "Coordinates of k are in the reciprocal axes of the conventional cell."], "structure": {"cell": {"a": 8.199, "b": 4.01, "c": 14.513}, "sites": [["Ba", "4c", 0.0901, 0.25, 0.1574], ["Sn", "4c", 0.3515, 0.25, 0.9146], ["S", "4c", 0.1782, 0.25, 0.7694], ["S", "4c", 0.3087, 0.25, 0.4929]], "relaxed_in": "r²SCAN+rVV10", "starting_structure": "a calculated one from the Open Quantum Materials Database"}, "values": {"band_gap_eV": 1.9, "gap_type": "indirect", "valence_top_at": "Γ", "conduction_bottom_at": "zone-boundary point k = (0.5, 0, 0)", "least_direct_gap_eV": 1.95, "least_direct_gap_at": "Γ", "band_gap_with_spin_orbit_eV": 1.9, "least_direct_gap_with_spin_orbit_eV": 1.94}, "measured": ["Measured on BaSnS2 (monoclinic, P21/c): band gap 2.4 eV."], "ground_state": {"method": "r²SCAN+rVV10", "program": "dft", "energy_above_hull_meV_per_atom": 59, "band_gap_eV": 1.53, "band_gap_with_spin_orbit_eV": 1.52, "magnetic_order": "none"}, "notes_on_the_results": {"notes": ["The remaining notes are on the crystal's structure and ground state.", "The crystal lies 59 meV per atom above another structure of this formula, a measured one (COD 2106986) in space group P2_1/c."]}, "run_times": {"this_property": ["HSE06 single point with band energies (16 atoms, 30 k-points, bands at 7 k-points): 28 s on 32 vCPUs (Intel Xeon).", "HSE06 single point (16 atoms, 8 k-points): 11 s on 16 vCPUs (Intel Xeon).", "HSE06+SOC single point (16 atoms, 8 k-points): 53 s on 16 vCPUs (AMD EPYC).", "Together these used 32 vCPU-minutes."]}}